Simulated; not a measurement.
{"formula": "In4GeS4", "space_group": "Pa-3", "property": "Raman spectrum", "method": {"name": "harmonic modes at Γ, from force constants and Born charges by perturbation theory in r²SCAN", "program": "The DFT code, with our own scripts for the modes and their symmetries", "known_error": "In our tests on 40 insulators, half of 110 measured Raman lines were met within 1.4%, and nine in ten within 7%."}, "notes": ["Only a few kinds of bond are examined in naming a mode's motion, so it may also stretch others.", "The remaining notes are on the crystal's structure and ground state.", "The gap in r²SCAN is typically 20 to 30% too narrow, by our tests."], "values": {"lines_allowed_by_symmetry": 45, "strongest_line_cm-1": null, "strongest_line_percent_of_area": null, "strongest_line_efficiency_1e-9_per_cm_per_sr": null, "total_efficiency_1e-9_per_cm_per_sr": null, "lines": [{"frequency_cm-1": 44, "symmetry": "Ag", "kinetic_energy_and_motion": "In 73%"}, {"frequency_cm-1": 47, "symmetry": "Eg", "kinetic_energy_and_motion": "In 77%, S 17%"}, {"frequency_cm-1": 47, "symmetry": "Tg", "kinetic_energy_and_motion": "In 79%, S 16%"}, {"frequency_cm-1": 54, "symmetry": "Tg", "kinetic_energy_and_motion": "In 77%"}, {"frequency_cm-1": 58, "symmetry": "Tg", "kinetic_energy_and_motion": "In 83%"}, {"frequency_cm-1": 58, "symmetry": "Eg", "kinetic_energy_and_motion": "In 80%"}, {"frequency_cm-1": 60, "symmetry": "Tg", "kinetic_energy_and_motion": "In 76%"}, {"frequency_cm-1": 63, "symmetry": "Tg", "kinetic_energy_and_motion": "In 79%"}, {"frequency_cm-1": 72, "symmetry": "Ag", "kinetic_energy_and_motion": "In 78%"}, {"frequency_cm-1": 73, "symmetry": "Tg", "kinetic_energy_and_motion": "In 80%"}, {"frequency_cm-1": 79, "symmetry": "Tg", "kinetic_energy_and_motion": "In 74%, S 16%"}, {"frequency_cm-1": 80, "symmetry": "Eg", "kinetic_energy_and_motion": "In 81%"}, {"frequency_cm-1": 89, "symmetry": "Tg", "kinetic_energy_and_motion": "In 76%, S 18%"}, {"frequency_cm-1": 91, "symmetry": "Tg", "kinetic_energy_and_motion": "In 78%, S 17%"}, {"frequency_cm-1": 101, "symmetry": "Eg", "kinetic_energy_and_motion": "In 82%, S 15%"}, {"frequency_cm-1": 102, "symmetry": "Tg", "kinetic_energy_and_motion": "In 78%, S 21%"}, {"frequency_cm-1": 105, "symmetry": "Ag", "kinetic_energy_and_motion": "In 70%, S 27%"}, {"frequency_cm-1": 114, "symmetry": "Tg", "kinetic_energy_and_motion": "In 72%, S 18%"}, {"frequency_cm-1": 133, "symmetry": "Tg", "kinetic_energy_and_motion": "In 75%, S 24%"}, {"frequency_cm-1": 141, "symmetry": "Ag", "kinetic_energy_and_motion": "In 71%, S 29%"}, {"frequency_cm-1": 196, "symmetry": "Tg", "kinetic_energy_and_motion": "S 55%, Ge 34%"}, {"frequency_cm-1": 199, "symmetry": "Ag", "kinetic_energy_and_motion": "S 45%, Ge 33%, In 23%"}, {"frequency_cm-1": 209, "symmetry": "Eg", "kinetic_energy_and_motion": "Ge 49%, S 32%, In 18%; stretches In–Ge"}, {"frequency_cm-1": 210, "symmetry": "Tg", "kinetic_energy_and_motion": "Ge 60%, S 22%, In 18%; stretches In–Ge"}, {"frequency_cm-1": 214, "symmetry": "Tg", "kinetic_energy_and_motion": "Ge 64%, In 20%, S 15%; stretches In–Ge"}, {"frequency_cm-1": 226, "symmetry": "Tg", "kinetic_energy_and_motion": "S 50%, In 32%, Ge 18%"}, {"frequency_cm-1": 229, "symmetry": "Ag", "kinetic_energy_and_motion": "Ge 37%, In 36%, S 27%; stretches In–Ge"}, {"frequency_cm-1": 233, "symmetry": "Eg", "kinetic_energy_and_motion": "S 56%, In 25%, Ge 20%"}, {"frequency_cm-1": 238, "symmetry": "Tg", "kinetic_energy_and_motion": "S 57%, In 34%; stretches In–S"}, {"frequency_cm-1": 239, "symmetry": "Tg", "kinetic_energy_and_motion": "S 61%, In 28%; stretches In–S"}, {"frequency_cm-1": 256, "symmetry": "Tg", "kinetic_energy_and_motion": "S 81%, In 16%; stretches In–S"}, {"frequency_cm-1": 257, "symmetry": "Ag", "kinetic_energy_and_motion": "S 76%, In 24%; stretches In–S"}, {"frequency_cm-1": 259, "symmetry": "Eg", "kinetic_energy_and_motion": "S 84%; stretches In–S"}, {"frequency_cm-1": 264, "symmetry": "Tg", "kinetic_energy_and_motion": "S 85%; stretches In–S"}, {"frequency_cm-1": 273, "symmetry": "Eg", "kinetic_energy_and_motion": "S 88%; stretches In–S"}, {"frequency_cm-1": 274, "symmetry": "Tg", "kinetic_energy_and_motion": "S 86%; stretches In–S"}, {"frequency_cm-1": 276, "symmetry": "Ag", "kinetic_energy_and_motion": "S 80%, In 19%; stretches In–S"}, {"frequency_cm-1": 280, "symmetry": "Tg", "kinetic_energy_and_motion": "S 84%; stretches In–S"}, {"frequency_cm-1": 282, "symmetry": "Tg", "kinetic_energy_and_motion": "S 77%, In 20%; stretches In–S"}, {"frequency_cm-1": 293, "symmetry": "Tg", "kinetic_energy_and_motion": "S 87%; stretches In–S"}, {"frequency_cm-1": 297, "symmetry": "Ag", "kinetic_energy_and_motion": "S 94%; stretches In–S"}, {"frequency_cm-1": 301, "symmetry": "Tg", "kinetic_energy_and_motion": "S 86%; stretches In–S"}, {"frequency_cm-1": 313, "symmetry": "Tg", "kinetic_energy_and_motion": "S 85%; stretches In–S"}, {"frequency_cm-1": 315, "symmetry": "Eg", "kinetic_energy_and_motion": "S 87%; stretches In–S"}, {"frequency_cm-1": 327, "symmetry": "Tg", "kinetic_energy_and_motion": "S 84%, In 16%; stretches In–S"}], "optical_modes_by_where_symmetry_allows_them": {"Raman": "9Ag + 9Eg + 27Tg", "infrared": "26Tu", "neither Raman nor infrared": "9Au + 9Eu"}, "mean_electronic_permittivity": 7.39}, "structure": {"cell": {"a": 12.304}, "sites": [["In", "8c", 0.2237, 0.2237, 0.2237], ["In", "24d", 0.0355, 0.5603, 0.7256], ["Ge", "8c", 0.1009, 0.1009, 0.1009], ["S", "8c", 0.4234, 0.4234, 0.4234], ["S", "24d", 0.0771, 0.7464, 0.1691]], "relaxed_in": "r²SCAN", "starting_structure": "a measured one from the Crystallography Open Database"}, "ground_state": {"method": "r²SCAN", "program": "dft", "energy_above_hull_meV_per_atom": 0, "magnetic_order": "none"}, "notes_on_the_results": {"notes": ["The lines' areas aren't calculated. They are calculated only for cells of up to 600 valence electrons, semicore shells included, and this one has 720.", "A separate calculation of its harmonic spectrum, by frozen waves, found no imaginary mode at its own wavevectors."]}, "run_times": {"this_property": ["r²SCAN DFPT Γ-point phonons, permittivity and Born charges with their ground state (72 atoms, 3×3×3 k-mesh, further k-points of its own for the field's response): 27 s on one H100 GPU."]}}